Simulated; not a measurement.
{"formula": "ZrTi2CuN", "space_group": "P4/mmm", "property": "plasma frequency and Fermi velocity", "method": {"name": "r²SCAN", "program": "The DFT code and BoltzTraP2 26.3.1", "known_error": "In our tests on 28 metals, its plasma frequencies missed the measured ones by 13% in the median and were mostly too high, most of all in the magnets Fe and FeSn, at 1.7 and 2.6 times the measured."}, "notes": ["BoltzTraP2 interpolated the bands from 147 irreducible k-points. The sums over the Fermi surface are at 300 K, without spin–orbit coupling. The plasma frequency is Drude's, unscreened. All electrons are taken to have one mean free path λ, which isn't calculated. Correlations that make electrons heavier are left out.", "These are the figures of the magnetic order that is given, and can change much with that order."], "caution": "The crystal's structure or ground state is in some doubt; see the notes after the results.", "structure": {"cell": {"a": 4.068, "c": 4.432}, "sites": [["Zr", "1a", 0, 0, 0], ["Ti", "2e", 0, 0.5, 0.5], ["Cu", "1c", 0.5, 0.5, 0], ["N", "1b", 0, 0, 0.5]], "relaxed_in": "r²SCAN", "starting_structure": "a calculated one from the Alexandria database"}, "values": {"plasma_frequency_eV": 2.97, "rms_fermi_velocity_1e5_m_per_s": 3.21, "resistivity_times_mean_free_path_1e-16_ohm_m2": 18.9, "lowest_plasma_frequency_eV": 2.89, "highest_plasma_frequency_eV": 3.01, "resistivity_times_mean_free_path_along_best_axis_1e-16_ohm_m2": 17.7, "resistivity_times_mean_free_path_along_worst_axis_1e-16_ohm_m2": 21.9}, "ground_state": {"method": "r²SCAN", "program": "dft", "energy_above_hull_meV_per_atom": 91, "magnetic_order": "antiferromagnetic"}, "notes_on_the_results": {"notes": ["The plasma frequency is 3.01 eV in the ab plane and 2.89 along c, with a root mean square of 2.97. On their own k-mesh, these sums have 0.48 states per eV and atom at the Fermi level.", "The resistivity times λ is 17.7 × 10⁻¹⁶ Ω m² in the ab plane and 21.9 along c, with a harmonic mean of 18.9.", "The remaining notes are on the crystal's structure and ground state.", "DFT often gives a metal weak moments that the real one lacks, so this one's may not be real."]}, "run_times": {"this_property": ["r²SCAN single point with band energies, 3 runs (10 atoms, 576 k-points, spin-polarised): from 12 s (bands at 147 k-points) to 22 s (bands at 320 k-points) on 16 vCPUs, summing to 56 s.", "BoltzTraP2, band interpolation and Boltzmann transport, 2 runs (10 atoms, 14 bands): 4 s (60 irreducible k-points) and 4 s (147 irreducible k-points) on 4 vCPUs (Intel Xeon).", "Together these used 15 vCPU-minutes."]}}